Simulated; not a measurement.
{"material": "amorphous SiO₂/largely crystalline HfO₂ with an oxide layer of 75% Po and 25% Ta", "family": "dipole layers between amorphous silica and largely crystalline hafnia", "design": {"dopant": "Po", "codopant": "Ta", "share": 25}, "added_cations_1e14_per_cm2": {"Po": 5.44, "Ta": 1.81}, "method": "Learned potentials made this structure. NEP89 quenched the two films, and PET-MAD relaxed them, and then, with every mass set to 25 u, melted the middle of the stack at 5000 K, held it at 3200 K for 4.5 ps, cooled it to 1400 K in 9 ps and then to 100 K, and relaxed it. r²SCAN at 500 eV (PAW, Γ point, dipole correction) then relaxed it for up to 12 steps, towards 0.12 eV/Å. Atoms tagged 0 stayed where the potentials put them, and those tagged 2 moved as one body. The undoped stacks' and crystalline oxides' values were calculated beforehand in the DFT code, with the same PAW files. A threshold shift is the vacuum step of a blank, which is the same stack with a layer of HfO₂, less this stack's.", "check_against_measurements": "This method missed its check: for six elements, differences between mean shifts were 0.32 V off, where 0.25 was allowed and predicting no change gives 0.44. That supports a large change's direction, and not its size. The other quantities are unchecked. No measured shift was compared for Po.", "limits": "There is no silicon channel, gate metal or fixed charge, and the layer was put at the interface by hand. The potentials have no explicit long-range electrostatics. PET-MAD's energies favour large dipoles more than r²SCAN's do, so it probably exaggerates differences between layers. The slab's free faces can set its gap. The melt's height is fixed by an assumed volume for each oxide, which the added thickness mostly repeats.", "note": "This is one small glass. Its step scatters from glass to glass by 0.6 to 1.2 V, depending on the layer, so only the mean of many is a prediction. A state's shares are as the DFT code divides it among the atoms, and another division would give other shares.", "zero_of_the_shifts": "The blank only adds HfO₂ to HfO₂, which should shift nothing, yet its vacuum step lies 0.26 ± 0.05 V from that of the stack with no layer, for an unknown cause. So the zero of these shifts is unsure by about that much, and those from the blank were mostly more negative than the measured ones.", "threshold_shift_of_all_cells_V": {"mean": -0.857, "standard_error": 0.063, "cells": 126, "mean_from_the_stack_with_no_layer": -0.587}, "r2SCAN": {"vacuum_step_hafnia_less_silica_eV": -0.847, "slab_gap_eV": 3.136, "highest_filled_state_shares": {"O": 0.96, "Si": 0.0, "Hf": 0.04, "Po": 0.0, "Ta": 0.0}, "lowest_empty_state_shares": {"O": 0.49, "Si": 0.02, "Hf": 0.04, "Po": 0.43, "Ta": 0.02}, "threshold_shift_V": -0.975, "largest_force_left_eV_per_angstrom": 0.072, "dopants": {"Po": {"effective_coordination_number": 3.81, "oxygen_bond_angstrom": 2.111, "share_of_its_oxygens_on_Si": 0.36, "share_of_its_oxygens_on_Hf": 0.5}, "Ta": {"effective_coordination_number": 4.93, "oxygen_bond_angstrom": 1.933, "share_of_its_oxygens_on_Si": 0.09, "share_of_its_oxygens_on_Hf": 0.73}}, "Si_O_Si_bridges": 42, "oxygens_on_one_Si": 12, "O_O_bonds": 0}, "structure_from_the_learned_potentials": {"cell_angstrom": [10.5, 10.5, 29.0], "elements": "O O Si O O O O O O Si Si Si Si O O Si O Si O O O Si Si O O Si O O Si O O O O Si O Si Si O O Si O O O O O O O O Si O O O Si O O O O Si Si Si Si O Si Si O O O O O Si O O Hf O O Hf O Hf Hf O O O Hf Hf O O Hf O Hf O Hf O O O Hf O Hf O O O O O Hf O O O O O O O O O O O O O O O O Hf O O Hf Hf O O O Hf O O Hf Hf O O O Hf O O Hf Hf O Hf Hf Hf O O O O O Po Ta O Po Po Ta Po O Po O O O O O O O Po O O O", "tags": "1100100101001000111011101110101010011110011010010110010101100001001110102121212121212111222222121111122122221112111121111112112222112222122121221111111111111111111111111", "positions_angstrom": [[2.889, 4.289, 11.505], [4.294, 8.596, 9.631], [0.344, 5.976, 5.95], [9.718, 9.804, 5.138], [4.747, 2.436, 10.337], [4.152, 6.838, 7.636], [7.251, 0.693, 5.022], [8.966, 4.247, 10.973], [0.529, 8.757, 7.257], [7.024, 0.187, 11.056], [0.458, 9.596, 8.629], [3.5, 6.407, 6.209], [3.777, 5.569, 11.116], [6.832, 5.11, 6.5], [0.654, 3.058, 7.681], [5.507, 4.121, 6.368], [6.888, 0.007, 9.462], [9.225, 8.613, 10.936], [7.923, 5.662, 8.894], [6.113, 8.684, 7.642], [1.48, 2.45, 10.154], [5.427, 3.619, 9.469], [8.21, 5.652, 10.5], [4.323, 5.068, 5.753], [2.761, 6.706, 10.512], [2.877, 8.336, 10.418], [7.011, 3.327, 9.655], [5.189, 3.599, 7.876], [0.456, 2.1, 8.971], [5.562, 2.706, 5.496], [5.532, 0.359, 11.703], [8.28, 10.356, 7.226], [9.988, 3.126, 19.779], [6.818, 10.139, 7.909], [4.544, 0.043, 5.106], [2.045, 2.911, 11.625], [4.669, 1.753, 11.818], [4.666, 0.617, 15.054], [9.625, 9.264, 9.508], [5.759, 1.071, 5.659], [3.595, 9.379, 7.257], [4.478, 6.258, 12.445], [6.897, 5.702, 11.458], [9.48, 6.137, 6.879], [3.063, 1.706, 12.107], [8.721, 3.647, 7.23], [3.735, 7.748, 5.247], [1.692, 9.045, 9.574], [0.486, 8.895, 5.623], [9.443, 2.154, 9.514], [9.048, 7.001, 10.798], [1.92, 6.02, 6.427], [4.563, 8.34, 8.061], [7.845, 1.576, 11.405], [1.916, 9.595, 5.178], [4.841, 5.035, 10.007], [0.292, 7.362, 5.053], [5.826, 9.989, 14.956], [7.509, 8.259, 16.566], [8.717, 0.44, 5.754], [3.476, 9.358, 5.628], [0.119, 4.393, 5.471], [10.071, 3.192, 6.465], [8.319, 2.812, 10.443], [9.642, 1.796, 5.753], [0.574, 0.648, 8.253], [2.958, 8.928, 11.94], [0.896, 3.239, 12.682], [5.33, 2.631, 13.031], [8.234, 5.179, 7.367], [7.855, 9.345, 11.505], [5.866, 0.78, 7.256], [6.533, 5.843, 22.451], [5.852, 4.556, 17.531], [4.784, 6.957, 22.16], [8.224, 4.258, 19.882], [6.531, 4.47, 23.923], [4.856, 4.716, 19.797], [1.285, 3.18, 23.551], [0.436, 10.192, 17.998], [3.035, 4.471, 23.922], [1.203, 6.116, 14.163], [8.284, 8.43, 23.547], [9.936, 1.567, 18.348], [1.286, 9.685, 21.964], [0.471, 7.438, 16.815], [6.473, 1.519, 18.744], [9.968, 5.626, 20.326], [3.032, 5.843, 22.448], [3.033, 9.72, 23.923], [10.034, 0.597, 22.447], [10.034, 4.473, 23.924], [3.034, 2.03, 23.978], [6.534, 7.28, 23.976], [1.053, 9.611, 19.864], [1.285, 4.434, 21.967], [9.979, 6.784, 18.582], [4.836, 10.468, 18.838], [6.88, 2.404, 15.711], [6.358, 3.13, 19.927], [2.702, 0.432, 20.191], [8.282, 4.435, 21.968], [8.284, 3.179, 23.55], [3.22, 7.53, 16.209], [10.034, 2.032, 23.975], [3.033, 7.279, 23.973], [4.784, 1.708, 22.16], [10.034, 7.283, 23.975], [6.801, 0.474, 20.415], [9.967, 0.426, 20.273], [6.326, 9.419, 16.428], [8.282, 9.684, 21.963], [9.521, 1.572, 16.341], [8.074, 2.948, 18.092], [1.42, 2.287, 18.422], [8.145, 0.403, 18.327], [8.283, 6.959, 22.159], [9.991, 8.287, 19.945], [3.39, 3.2, 19.523], [1.865, 9.079, 16.88], [2.999, 5.49, 20.404], [8.488, 5.489, 18.229], [10.302, 4.494, 13.799], [6.533, 0.594, 22.45], [6.574, 8.357, 19.902], [1.049, 5.357, 18.24], [10.033, 9.723, 23.916], [1.285, 8.43, 23.547], [4.783, 9.681, 21.966], [1.285, 1.711, 22.16], [8.222, 9.509, 19.784], [1.427, 4.092, 19.751], [4.785, 4.432, 21.965], [6.534, 2.03, 23.976], [6.534, 9.721, 23.922], [4.784, 8.427, 23.549], [0.128, 4.349, 15.72], [8.283, 1.711, 22.159], [3.033, 0.594, 22.451], [1.528, 5.704, 16.186], [1.283, 6.96, 22.158], [4.752, 6.203, 16.754], [10.033, 5.845, 22.451], [4.785, 3.179, 23.549], [8.964, 2.89, 13.895], [3.334, 4.872, 16.266], [5.157, 8.711, 14.124], [10.403, 8.821, 12.015], [4.652, 6.577, 18.657], [4.94, 2.67, 15.085], [3.236, 1.416, 18.524], [1.716, 9.164, 14.695], [3.24, 7.873, 13.702], [7.64, 4.393, 16.564], [8.647, 1.304, 14.752], [4.625, 8.664, 19.847], [8.418, 8.467, 15.259], [6.736, 6.312, 13.423], [5.934, 4.91, 14.734], [4.811, 2.068, 17.627], [8.7, 5.76, 13.716], [8.375, 8.214, 17.944], [2.296, 8.479, 18.761], [6.609, 5.584, 20.398], [9.872, 0.048, 14.059], [10.22, 8.54, 14.096], [2.756, 0.353, 17.06], [7.103, 0.201, 14.258], [6.686, 6.858, 16.317]]}, "structure_after_r2SCAN": {"cell_angstrom": [10.5, 10.5, 29.0], "elements": "O O Si O O O O O O Si Si Si Si O O Si O Si O O O Si Si O O Si O O Si O O O O Si O Si Si O O Si O O O O O O O O Si O O O Si O O O O Si Si Si Si O Si Si O O O O O Si O O Hf O O Hf O Hf Hf O O O Hf Hf O O Hf O Hf O Hf O O O Hf O Hf O O O O O Hf O O O O O O O O O O O O O O O O Hf O O Hf Hf O O O Hf O O Hf Hf O O O Hf O O Hf Hf O Hf Hf Hf O O O O O Po Ta O Po Po Ta Po O Po O O O O O O O Po O O O", "tags": "1100100101001000111011101110101010011110011010010110010101100001001110102121212121212111222222121111122122221112111121111112112222112222122121221111111111111111111111111", "positions_angstrom": [[2.821, 4.27, 11.489], [4.298, 8.574, 9.631], [0.344, 5.976, 5.95], [9.718, 9.804, 5.138], [4.674, 2.376, 10.252], [4.152, 6.838, 7.636], [7.251, 0.693, 5.022], [8.921, 4.236, 11.017], [0.529, 8.757, 7.257], [7.007, 0.143, 11.051], [0.458, 9.596, 8.629], [3.5, 6.407, 6.209], [3.704, 5.545, 11.083], [6.832, 5.11, 6.5], [0.654, 3.058, 7.681], [5.507, 4.121, 6.368], [6.905, 0.001, 9.455], [9.203, 8.57, 10.891], [7.9, 5.621, 8.89], [6.113, 8.684, 7.642], [1.484, 2.421, 10.12], [5.389, 3.589, 9.465], [8.157, 5.629, 10.494], [4.323, 5.068, 5.753], [2.703, 6.691, 10.46], [2.859, 8.32, 10.369], [6.969, 3.307, 9.719], [5.189, 3.599, 7.876], [0.438, 2.096, 8.96], [5.562, 2.706, 5.496], [5.492, 0.315, 11.634], [8.28, 10.356, 7.226], [9.856, 3.083, 19.522], [6.818, 10.139, 7.909], [4.544, 0.043, 5.106], [2.017, 2.867, 11.594], [4.634, 1.713, 11.742], [4.55, 0.596, 14.808], [9.615, 9.254, 9.488], [5.759, 1.071, 5.659], [3.595, 9.379, 7.257], [4.364, 6.264, 12.408], [6.837, 5.729, 11.417], [9.48, 6.137, 6.879], [3.036, 1.67, 12.085], [8.721, 3.647, 7.23], [3.735, 7.748, 5.247], [1.689, 9.044, 9.54], [0.486, 8.895, 5.623], [9.43, 2.174, 9.52], [9.028, 6.964, 10.756], [1.92, 6.02, 6.427], [4.563, 8.34, 8.061], [7.849, 1.517, 11.415], [1.916, 9.595, 5.178], [4.79, 4.997, 10.01], [0.292, 7.362, 5.053], [5.718, 9.976, 14.737], [7.363, 8.244, 16.302], [8.717, 0.44, 5.754], [3.476, 9.358, 5.628], [0.119, 4.393, 5.471], [10.071, 3.192, 6.465], [8.295, 2.784, 10.47], [9.642, 1.796, 5.753], [0.574, 0.648, 8.253], [2.919, 8.94, 11.865], [0.844, 3.172, 12.627], [5.31, 2.626, 12.909], [8.234, 5.179, 7.367], [7.833, 9.285, 11.482], [5.866, 0.78, 7.256], [6.377, 5.777, 22.176], [5.74, 4.464, 17.25], [4.628, 6.891, 21.885], [8.08, 4.227, 19.615], [6.376, 4.404, 23.648], [4.711, 4.656, 19.542], [1.13, 3.114, 23.276], [0.316, 10.143, 17.727], [2.879, 4.405, 23.647], [1.096, 6.116, 13.94], [8.128, 8.364, 23.272], [9.8, 1.532, 18.114], [1.131, 9.619, 21.689], [0.35, 7.43, 16.548], [6.328, 1.462, 18.475], [9.814, 5.58, 20.044], [2.877, 5.777, 22.173], [2.877, 9.654, 23.648], [9.878, 0.531, 22.172], [9.878, 4.407, 23.649], [2.878, 1.964, 23.703], [6.378, 7.214, 23.701], [0.905, 9.561, 19.612], [1.129, 4.368, 21.692], [9.843, 6.745, 18.313], [4.678, 10.427, 18.59], [6.77, 2.35, 15.505], [6.2, 3.07, 19.647], [2.56, 0.384, 19.928], [8.126, 4.369, 21.693], [8.128, 3.113, 23.276], [3.11, 7.442, 15.997], [9.878, 1.966, 23.7], [2.877, 7.213, 23.698], [4.628, 1.642, 21.885], [9.878, 7.217, 23.7], [6.646, 0.403, 20.132], [9.824, 0.377, 19.995], [6.241, 9.466, 16.223], [8.126, 9.618, 21.688], [9.366, 1.619, 16.097], [7.947, 2.904, 17.866], [1.283, 2.248, 18.152], [8.012, 0.36, 18.057], [8.127, 6.893, 21.884], [9.857, 8.24, 19.675], [3.249, 3.149, 19.242], [1.774, 9.043, 16.665], [2.834, 5.431, 20.126], [8.366, 5.447, 17.934], [10.194, 4.505, 13.586], [6.378, 0.528, 22.175], [6.436, 8.311, 19.544], [0.912, 5.328, 17.976], [9.877, 9.657, 23.642], [1.129, 8.364, 23.272], [4.628, 9.615, 21.691], [1.129, 1.645, 21.885], [8.079, 9.46, 19.512], [1.288, 4.053, 19.493], [4.629, 4.366, 21.69], [6.379, 1.964, 23.701], [6.378, 9.655, 23.647], [4.628, 8.361, 23.274], [-0.014, 4.35, 15.5], [8.128, 1.645, 21.884], [2.878, 0.528, 22.176], [1.421, 5.671, 15.954], [1.128, 6.894, 21.883], [4.638, 6.1, 16.508], [9.877, 5.779, 22.176], [4.629, 3.113, 23.274], [8.826, 2.929, 13.676], [3.2, 4.779, 15.971], [5.043, 8.668, 13.985], [10.39, 8.732, 11.968], [4.491, 6.483, 18.398], [4.818, 2.616, 14.937], [3.091, 1.368, 18.275], [1.628, 9.143, 14.535], [3.141, 7.841, 13.562], [7.538, 4.302, 16.328], [8.497, 1.336, 14.515], [4.5, 8.631, 19.593], [8.173, 8.334, 14.906], [6.676, 6.363, 13.36], [5.856, 4.906, 14.57], [4.667, 2.018, 17.328], [8.603, 5.779, 13.642], [8.294, 8.196, 17.629], [2.199, 8.445, 18.552], [6.466, 5.529, 20.11], [9.746, 0.039, 13.907], [10.123, 8.544, 14.001], [2.637, 0.327, 16.788], [6.992, 0.169, 14.014], [6.498, 6.874, 16.105]]}, "run_times": ["melt and quench of 2 cells with the learned potential PET-MAD, 64 runs (169 atoms): 2,143 to 4,948 s each on 4 vCPUs (AMD EPYC, Intel Xeon).", "r²SCAN relaxation, 128 runs (169 atoms): 543 to 2,041 s each on 16 vCPUs (AMD EPYC, Intel Xeon).", "HSE06 single point, 4 runs (169 atoms): 779 to 1,603 s each on 16 vCPUs (AMD EPYC)."]}